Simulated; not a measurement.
{"formula": "RbAcPdO3", "space_group": "C2/m", "property": "band gap under pressure", "method": {"name": "r²SCAN, from cells of slightly less and more volume with the shape and atoms relaxed, at 0 K", "program": "dft", "known_error": "In our tests of r²SCAN on nine mostly stiff crystals without moments, the gap's dE/d ln V was on average 1.0 eV from the measured one and its dE/dP 7 meV per GPa, though a soft crystal's error per GPa can be many times that."}, "notes": ["The slopes leave out spin–orbit coupling, which can change them."], "caution": "Some of these results are doubtful; see the notes after them.", "values": {"gap_slope_with_pressure_meV_per_GPa": -0.3, "gap_slope_with_log_volume_eV": 0.02, "least_direct_gap_slope_with_log_volume_eV": -1.05, "hydrostatic_bulk_modulus_GPa": 65.1}, "structure": {"cell": {"a": 13.871, "b": 4.051, "c": 7.907, "beta": 106.02}, "sites": [["Rb", "4i", 0.1381, 0, 0.0633], ["Pd", "4i", 0.4927, 0, 0.72], ["Ac", "4i", 0.1503, 0, 0.5848], ["O", "4i", 0.0072, 0, 0.3092], ["O", "4i", 0.3371, 0, 0.6315], ["O", "4i", 0.3538, 0, 0.2171]], "relaxed_in": "r²SCAN", "starting_structure": "a calculated one from the Alexandria database"}, "ground_state": {"method": "r²SCAN", "program": "dft", "energy_above_hull_meV_per_atom": 0, "band_gap_eV": 0.51, "band_gap_with_spin_orbit_eV": 0.52, "magnetic_order": "none"}, "notes_on_the_results": {"notes": ["With 2% less and more volume (steps of 0.02 in ln V), and the shape and atoms relaxed, the pressure changes by +1.37 and −1.23 GPa, which is a bulk modulus of 65.1 GPa. Each 1% of volume changes a by 0.20%, b by 0.15% and c by 0.62%, and the angles too.", "The r²SCAN gap changes by −1 meV when squeezed and by 0 meV when stretched, so dE/d ln V is 0.02 eV and dE/dP is −0.3 meV per GPa.", "The least direct gap changes by +21 meV when squeezed and by −21 meV when stretched, so its dE/d ln V is −1.05 eV and its dE/dP is 16.2 meV per GPa.", "A slope of under 1 eV in the volume is within the method's error, so even its sign is unsure.", "The remaining notes are on the crystal's structure and ground state.", "In our tests on compounds of Rh, Ir, Pd, Pt or Au with oxygen or a halogen, so narrow a gap in r²SCAN was typically 45 to 65% narrower than HSE06's, which may itself be too wide."]}, "run_times": {"this_property": ["r²SCAN relaxation in a fixed cell, 7 runs (12 atoms, 200 k-points): from 19 s (3 steps) to 41 s (8 steps) on 16 vCPUs (AMD EPYC), summing to 3.5 min.", "r²SCAN single point with band energies, 3 runs (12 atoms, 120 k-points): from 6 s (bands at 49 k-points) to 7 s (bands at 58 k-points) on 16 vCPUs (AMD EPYC), summing to 20 s.", "Together these used 61 vCPU-minutes."]}}